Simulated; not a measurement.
{"formula": "Rb3PaV2Te6", "space_group": "C2/m", "property": "a calculation that gave no result", "of": {"calculation": "a fit to the energies of spin orders", "settings": {"transition": "Curie"}}, "method": {"name": "a fit to the energies of spin orders, for the crystal as relaxed in r²SCAN+rVV10", "program": "The DFT code for the ground state"}, "notes": ["The remaining notes are on the crystal's structure and ground state.", "Few compounds of Pa have been made, so a missing competing phase is likelier than usual.", "A partly filled 5f shell has several states in r²SCAN, and a calculation can end in one that is up to 0.1 eV per atom above the lowest, with another gap and another ranking of the magnetic orders.", "With moments on an open 5f shell, the gap in r²SCAN+rVV10 was typically one to two thirds of HSE06's in our tests, both without spin–orbit coupling, which may narrow them.", "r²SCAN+rVV10 can choose the wrong magnetic order, or give one to a crystal that really has none."], "caution": "The crystal's structure or ground state is in some doubt; see the notes after the results.", "structure": {"cell": {"a": 7.369, "b": 12.75, "c": 8.804, "beta": 106.23}, "sites": [["Rb", "2a", 0, 0, 0], ["Rb", "4g", 0, 0.3379, 0], ["Pa", "2d", 0, 0.5, 0.5], ["V", "4h", 0, 0.1671, 0.5], ["Te", "4i", 0.214, 0, 0.6884], ["Te", "8j", 0.2378, 0.3258, 0.6905]], "relaxed_in": "r²SCAN+rVV10", "starting_structure": "a calculated one from the Alexandria database"}, "ground_state": {"method": "r²SCAN+rVV10", "program": "dft", "energy_above_hull_meV_per_atom": 0, "magnetic_order": "ferromagnetic", "kind_of_order_is_decided_in_this_method": false}, "notes_on_the_results": {"notes": ["The calculation in r²SCAN+rVV10 gave no ordering temperature. The couplings were to be fitted to the energies of collinear orders. 15 runs were made, in cells of up to 24 atoms, of which 11 are left out, for moments that changed their sizes or directions. The k-meshes have 24 to 48 points. That leaves too few to fix the couplings, so there are no values. Spins that turn over or change size with their order don't follow a Heisenberg model.", "The remaining notes are on the crystal's structure and ground state.", "The ground state's moments on protactinium are the spins alone, without the orbital moments that spin–orbit coupling brings. The real moments on protactinium, and their order, may be quite different, or they may vanish.", "The magnetic order is undecided, since the lowest states are too close to rank with confidence."]}, "run_times": {"this_calculation": ["r²SCAN+rVV10 single point, 15 runs (spin-polarised): from 10 s (12 atoms, 48 k-points) to 33 s (24 atoms, 24 k-points) on 16 vCPUs (Intel Xeon), summing to 5.5 min."]}}